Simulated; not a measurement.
{"formula": "Sr2MnSnSe5", "space_group": "Cmc2_1", "property": "altermagnetism and spin splitting", "method": {"name": "r²SCAN+rVV10", "program": "dft", "known_error": "Its classing of a given order agreed with a second analysis for all 137 antiferromagnets in our tests, so it is as sure as the calculated order and structure."}, "notes": ["The values leave out spin–orbit coupling.", "The remaining notes are on the crystal's structure and ground state.", "r²SCAN+rVV10 can choose the wrong magnetic order, or give one to a crystal that really has none."], "caution": "The crystal's structure or ground state is in some doubt; see the notes after the results.", "structure": {"cell": {"a": 4.113, "b": 17.933, "c": 12.961}, "sites": [["Sr", "4a", 0, 0.096, 0], ["Sr", "4a", 0, 0.1267, 0.3644], ["Mn", "4a", 0, 0.4375, 0.2294], ["Sn", "4a", 0, 0.2203, 0.6429], ["Se", "4a", 0, 0.0686, 0.619], ["Se", "4a", 0, 0.2701, 0.9977], ["Se", "4a", 0, 0.2987, 0.2863], ["Se", "4a", 0, 0.3658, 0.6744], ["Se", "4a", 0, 0.4977, 0.8952]], "relaxed_in": "r²SCAN+rVV10", "starting_structure": "a calculated one from the Alexandria database"}, "values": {"is_altermagnet": false, "largest_spin_moment_within_a_sphere_μB": 4.15, "best_other_order_less_best_altermagnet_meV_per_magnetic_atom": -37}, "ground_state": {"method": "r²SCAN+rVV10", "program": "dft", "energy_above_hull_meV_per_atom": 43, "magnetic_order": "antiferromagnetic"}, "notes_on_the_results": {"notes": ["In the calculated order, spins are opposed in all of the Mn–Mn pairs at 4.11 Å. The real crystal's pattern can be another.", "It isn't an altermagnet, since a translation takes one spin's atoms to the other's, which makes the two spins' bands the same at every k-point. Of the orders that were searched, the best altermagnet lies 37 meV per Mn higher. That compares the best order of each sort on the structure and k-points of the search's rougher runs, and so leaves out what each gains by relaxing.", "The remaining notes are on the crystal's structure and ground state.", "The crystal's relaxation moved far from the starting structure.", "The ground state's band edges weren't searched for again with spin–orbit coupling, so its gap with that may be too wide.", "Calculated moments can open a gap as narrow as this crystal's in one that is really a metal, as r²SCAN's do in TaSe₂, though a real gap may also be wider."]}}